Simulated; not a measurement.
{"formula": "BaPd3Te2", "space_group": "C2/m", "property": "Bader charges", "method": {"name": "r²SCAN, with Bader's analysis of the density", "program": "our DFT code", "known_error": "In our tests on over 100 crystals, our DFT code's and VASP's mean charges of an element differed by 0.01 e in the median, and by about 0.3 e at most, in perchlorates, where our DFT code's match a calculation with all the electrons."}, "notes": ["Sites are numbered by element in the order of the structure's list, and are given only where an element's atoms differ by 0.05 e or more.", "A Bader charge is not an oxidation state: in a salt it's usually smaller, and in an alloy it also counts how the atoms share the space.", "Our own script averages the atoms' charges, and gives any maximum of the density on a bond between two like atoms of a non-metal or metalloid to those atoms.", "Electrons between the atoms, as in an electride, count as an atom's unless the density has a maximum there.", "The values leave out spin–orbit coupling."], "structure": {"cell": {"a": 16.993, "b": 4.592, "c": 8.318, "beta": 115.26}, "sites": [["Ba", "4i", 0.1388, 0, 0.0755], ["Pd", "4i", 0.0561, 0, 0.4055], ["Pd", "4i", 0.3084, 0, 0.5838], ["Pd", "4i", 0.3927, 0, 0.3695], ["Te", "4i", 0.1962, 0, 0.7188], ["Te", "4i", 0.485, 0, 0.7644]], "relaxed_in": "r²SCAN", "starting_structure": "a calculated one from the Alexandria database"}, "values": {"mean_charges_e": {"Ba": 1.35, "Pd": -0.22, "Te": -0.35}, "charges_of_unlike_sites_e": {"Pd1": -0.21, "Pd2": -0.26, "Pd3": -0.19}, "mean_basin_volumes_Å3": {"Ba": 27.4, "Pd": 19.8, "Te": 29.9}}, "ground_state": {"method": "r²SCAN", "program": "our DFT code", "energy_above_hull_meV_per_atom": 104, "magnetic_order": "none"}, "run_times": {"this_property": ["Our DFT code, r²SCAN single point with Bader charges (12 atoms, 324 k-points): 24 s on 16 vCPUs (Intel Xeon)."]}}